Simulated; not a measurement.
{"property": "binding energies and charge levels of a defect pair", "host": "monoclinic HfO₂", "formula": "HfO2", "space_group": "P2_1/c", "defect": "Al on a site of Hf next to Ca on a site of Hf", "symbol": "Al_Hf–Ca_Hf", "method": "The defects' values and the gaps are calculated by DFT, and not measured. The main ones are the hybrid HSE06's, with PBE0's and r²SCAN's beside them where those were obtained. The program is the DFT code, a plane-wave PAW code, at 420 eV, with one mean-value k-point in each supercell. In every functional the cell is held at r²SCAN's lattice, and the host's sites and the distances between them are r²SCAN's. At each charge r²SCAN relaxed many starts in the small cell (sites, bonds made or broken, spins and random moves), and the best of those in the main cell. HSE06 then relaxed the best few at the charges that might be stable, with further starts where a carrier might settle on one atom. PBE0, whose gap is wider, relaxed HSE06's lowest states again. Charged cells have Kumagai and Oba's correction (Phys. Rev. B 89, 195205), by our own code, with the static permittivity. Band edges are the perfect crystal's in the same functional, a hybrid's from a coarse mesh plus r²SCAN's change to a fine one, and they aren't shifted to the measured gap. As a check of the size, r²SCAN's lowest structures were relaxed again in the large cell. There is no spin–orbit coupling, dispersion term or vibrational energy. Each run's spin is collinear and fixed. Open shells with no net spin were tried only on dangling bonds in a covalent crystal, or where some moments had turned over by themselves. Holes on separate anions were mostly tried only with parallel spins, so their net spin is undecided.", "known_error": "Against 60 measured levels of pairs, most of them in Si and none a deep one in an oxide, this method's HSE06 missed by 0.09 eV on average and by at most 0.42, so close levels or spins may be in the wrong order, and 14 of the 60 came out metastable or at or beyond a band's edge. Against 18 measured binding energies HSE06 missed by 0.21 eV on average and by at most 0.74, nearly always binding too strongly. Other functionals' values weren't checked against measurements. Levels in wide-gap oxides and nitrides are probably less sure, since they move with the share of exact exchange. The large cell moved about 95% of r²SCAN's levels and bindings by 0.09 eV or less, though it tends to move a layered host's further. Searching 61 defects again, with three times the random moves, found a lower state in HSE06 for 5 of them, by 0.2 to 0.5 eV, and at 7 of 183 stable charges.", "definitions": "The two parts are nearest neighbours of their kinds of site, and an interstitial lies beside its partner or on an atom beside it. A binding energy is the separate parts' energy less the pair's, so it's positive where they attract. At a fixed charge the parts share it in the cheapest way that their counted states allow, which may leave a hole (h⁺) or an electron (e⁻) to the crystal. At a given Fermi level each has its own stable charge, and electrons come and go at that level. A neutral defect is the lowest of its neutral state and its charged ones with their carriers given to the crystal, at the band's edge or self-trapped. Each charge has the lowest sites, shape and spin that were found for it, so a level may join states on unlike sites. Levels are thermodynamic. Stable charges, structures and unlabelled values are HSE06's. A level at or just beyond an edge is of a localised state, and may lie inside the real gap, above all where HSE06's is too narrow. Another functional's values are for the same charges, from its own valence band, and may lie outside its own gap. They're left out where no such state was obtained in it, or its lowest isn't counted. A state isn't counted if a carrier has over 30% of its weight spread on the far half of the atoms, so shallow, hydrogen-like levels are missing, and such a donor or acceptor shows as charged across the gap. Nor is one in which the host breaks down at an extreme charge, by joining its anions with more holes than the parts bring or by further atoms leaving their sites, though most that have a milder charge's shape do count, as do most pairs with v_O at +2. Such states weren't searched in full. A state's energy is its cell's less the perfect cell's, with its electrons exchanged at the valence band's top and no reservoir for its atoms. Its nearest atoms are in Å from its middle. An atom's moment is the spin in its share of the cell, which can be a neighbour's dangling bond's. A small v is a vacancy.", "notes_with_values_in_HSE06_unless_they_name_another_method": ["Some of these results are doubtful; see the notes after them."], "band_gap_eV": {"HSE06": 5.69, "PBE0": 6.45, "r2SCAN": 4.59}, "binding_energies": {"at_fixed_charge": [{"reaction": "Al_Hf(0) + Ca_Hf(0) → Al_Hf–Ca_Hf(0)", "binding_eV": {"HSE06": 1.18, "PBE0": 1.18, "r2SCAN": 1.14, "r2SCAN_in_the_large_cell": 1.13}}, {"reaction": "Al_Hf(-1) + Ca_Hf(0) → Al_Hf–Ca_Hf(-1)", "binding_eV": {"HSE06": 1.34, "PBE0": 1.34, "r2SCAN": 1.29, "r2SCAN_in_the_large_cell": 1.25}}, {"reaction": "Al_Hf(-1) + Ca_Hf(-2) → Al_Hf–Ca_Hf(-3)", "binding_eV": {"HSE06": -0.02, "PBE0": -0.03, "r2SCAN": -0.04, "r2SCAN_in_the_large_cell": -0.09}}], "by_fermi_level_in_HSE06": [{"fermi_level": "the host's own trapped hole's", "reaction": "Al_Hf(+1) + Ca_Hf(0) + e⁻ → Al_Hf–Ca_Hf(0)", "doubt": "Undecided, since in HSE06 it would move by -1.2 eV with the rearranged states that aren't counted.", "binding_eV": {"HSE06": 0.8}}, {"fermi_level": "mid-gap", "reaction": "Al_Hf(-1) + Ca_Hf(-2) → Al_Hf–Ca_Hf(-3)", "binding_eV": {"HSE06": -0.02}}, {"fermi_level": "the conduction band's bottom", "reaction": "Al_Hf(-1) + Ca_Hf(-2) → Al_Hf–Ca_Hf(-3)", "binding_eV": {"HSE06": -0.02}}], "between_neutral_defects_in_HSE06": {"binding_eV": {"HSE06": 1.18}, "with_their_carriers_in_the_crystal": []}, "further_apart_in_r2SCAN": {"charge": -3, "about": "Some pairings beyond nearest neighbours, on the nearest pair's kinds of site, each relaxed once at its spin, with no search. A negative energy means that it's bound more strongly.", "pairings": [{"sites_apart_Å": 4.54, "energy_above_the_nearest_pair_eV": {"r2SCAN": 0.24}}]}}, "stable_charges_in_HSE06": [0, -1, -3], "charge_transition_levels": [{"transition": "(0/-1)", "above_valence_band_eV": {"HSE06": 0.68, "PBE0": 1.06, "r2SCAN": 0.05, "r2SCAN_in_the_large_cell": 0.06}, "below_conduction_band_in_HSE06_eV": 5.01}, {"transition": "(-1/-3)", "above_valence_band_eV": {"HSE06": 1.9, "PBE0": 2.29, "r2SCAN": 1.06, "r2SCAN_in_the_large_cell": 1.08}, "below_conduction_band_in_HSE06_eV": 3.78}], "levels_of_metastable_charges_between": [{"transition": "(-1/-2)", "above_valence_band_eV": {"HSE06": 2.01, "r2SCAN": 1.0}, "below_conduction_band_in_HSE06_eV": 3.68}, {"transition": "(-2/-3)", "above_valence_band_eV": {"HSE06": 1.8, "r2SCAN": 1.12}, "below_conduction_band_in_HSE06_eV": 3.89}], "parts_alone": {"Al_Hf": {"stable_charges_in_HSE06": [1, 0, -1], "charge_transition_levels": [{"transition": "(+1/0)", "above_valence_band_eV": {"HSE06": 0.48, "PBE0": 0.86}, "below_conduction_band_in_HSE06_eV": 5.21}, {"transition": "(0/-1)", "above_valence_band_eV": {"HSE06": 0.84, "PBE0": 1.22, "r2SCAN": 0.19, "r2SCAN_in_the_large_cell": 0.19}, "below_conduction_band_in_HSE06_eV": 4.85}]}, "Ca_Hf": {"stable_charges_in_HSE06": [0, -2], "charge_transition_levels": [{"transition": "(0/-2)", "above_valence_band_eV": {"HSE06": 1.22, "PBE0": 1.6, "r2SCAN": 0.4, "r2SCAN_in_the_large_cell": 0.41}, "below_conduction_band_in_HSE06_eV": 4.47}], "levels_of_metastable_charges_between": [{"transition": "(0/-1)", "above_valence_band_eV": {"HSE06": 1.55, "PBE0": 1.93, "r2SCAN": 0.52, "r2SCAN_in_the_large_cell": 0.55}, "below_conduction_band_in_HSE06_eV": 4.13}, {"transition": "(-1/-2)", "above_valence_band_eV": {"HSE06": 0.89, "PBE0": 1.27, "r2SCAN": 0.27, "r2SCAN_in_the_large_cell": 0.26}, "below_conduction_band_in_HSE06_eV": 4.8}]}}, "states": [{"method": "HSE06", "charge": 0, "stable_for_fermi_levels_eV": [0.0, 0.68], "net_spin_μB": 1, "structure": "One O lies between the sites, with 1 O at 1.46 Å, 1 Al at 1.90 Å and 2 Hf at 2.20 to 2.84 Å. One Al lies 0.47 Å from a 7-fold site of Hf, with 5 O at 1.79 to 1.99 Å. One Ca lies on a 7-fold site of Hf, with 6 O at 2.20 to 2.36 Å. A 3-fold site of O is empty, 1.14 Å from the O, 2.41 Å from the Al and 2.04 Å from the Ca. Its largest moments, in μB, are 0.81 on O.", "energy_eV": {"HSE06": 29099.102}, "of_which_Kumagai_Oba_correction_eV": 0, "nearest_atoms": ["O -0.95 -0.06 -0.46", "Al -1.01 -1.58 0.69", "Ca 1.87 1.29 0.03", "O -2.19 0.00 -1.22", "O 0.64 -2.26 0.70", "O -2.11 -2.70 1.65", "O -0.36 -0.53 2.15", "O -1.75 -2.55 -0.88", "O 2.56 -0.17 1.52", "Hf -0.63 1.09 -2.30", "O 0.45 2.81 0.86", "O 0.97 2.14 -1.85", "O 2.99 -0.23 -1.23", "O 3.46 2.59 -1.04", "O 2.97 2.53 1.72", "O -2.78 -0.02 1.49", "O 0.56 -0.46 -2.87", "O -1.74 2.57 -0.97", "Hf -3.31 1.44 0.08"], "next_state_found": {"method": "HSE06", "higher_by_eV": {"HSE06": 0.19}, "net_spin_μB": 1, "structure": "One O lies between the sites, with 1 O at 1.44 Å, 2 Hf at 2.24 to 2.40 Å and 1 Ca at 2.29 Å. One Ca lies on a 7-fold site of Hf, with 7 O at 2.20 to 2.37 Å. One Al lies 0.42 Å from a 7-fold site of Hf, with 5 O at 1.84 to 1.92 Å. A 3-fold site of O is empty, 1.46 Å from the O, 2.09 Å from the Ca and 2.47 Å from the Al. Of the host's other atoms, these have drawn apart: Hf–O from 2.04 to 2.91 Å. Its largest moments, in μB, are 0.81 on O and 0.13 on O."}}, {"method": "HSE06", "charge": -1, "stable_for_fermi_levels_eV": [0.68, 1.9], "net_spin_μB": 0, "structure": "One O lies between the sites, with 1 O at 1.46 Å, 1 Al at 1.89 Å and 2 Hf at 2.21 to 2.84 Å. One Al lies 0.47 Å from a 7-fold site of Hf, with 5 O at 1.79 to 1.99 Å. One Ca lies on a 7-fold site of Hf, with 6 O at 2.18 to 2.37 Å. A 3-fold site of O is empty, 1.15 Å from the O, 2.41 Å from the Al and 2.02 Å from the Ca.", "energy_eV": {"HSE06": 29099.777}, "of_which_Kumagai_Oba_correction_eV": 0.414, "nearest_atoms": ["O -0.94 -0.09 -0.47", "Al -1.00 -1.59 0.69", "Ca 1.83 1.34 0.04", "O -2.18 -0.03 -1.22", "O 0.65 -2.27 0.70", "O -2.10 -2.72 1.65", "O -0.35 -0.55 2.16", "O -1.73 -2.57 -0.88", "O 0.60 2.98 0.78", "Hf -0.62 1.07 -2.32", "O 2.56 -0.17 1.51", "O 1.03 2.05 -1.96", "O 3.00 -0.24 -1.22", "O 3.48 2.58 -1.05", "O 3.03 2.51 1.72", "O -2.76 -0.05 1.48", "O -1.70 2.53 -0.98", "O 0.55 -0.51 -2.87", "Hf -3.28 1.43 0.08"], "next_state_found": {"method": "HSE06", "higher_by_eV": {"HSE06": 0.54}, "net_spin_μB": 0, "structure": "One O lies between the sites, with 1 O at 1.44 Å, 2 Hf at 2.25 to 2.43 Å and 1 Ca at 2.28 Å. One Ca lies on a 7-fold site of Hf, with 7 O at 2.20 to 2.36 Å. One Al lies on a 7-fold site of Hf, with 5 O at 1.85 to 2.12 Å. A 3-fold site of O is empty, 1.44 Å from the O, 2.08 Å from the Ca and 2.38 Å from the Al."}}, {"method": "HSE06", "charge": -2, "stable_for_fermi_levels_eV": null, "net_spin_μB": 1, "structure": "One Al lies 0.35 Å from a 7-fold site of Hf, with 6 O at 1.84 to 2.21 Å. One Ca lies on a 7-fold site of Hf, with 7 O at 2.18 to 2.57 Å. Those two atoms are 3.92 Å apart. Its largest moments, in μB, are 0.59 on O and 0.38 on O.", "energy_eV": {"HSE06": 29101.786}, "of_which_Kumagai_Oba_correction_eV": 1.024}, {"method": "HSE06", "charge": -3, "stable_for_fermi_levels_eV": [1.9, 5.69], "net_spin_μB": 0, "structure": "One Al lies on a 7-fold site of Hf, with 6 O at 1.82 to 2.17 Å. One Ca lies on a 7-fold site of Hf, with 7 O at 2.20 to 2.48 Å. Those two atoms are 3.74 Å apart.", "energy_eV": {"HSE06": 29103.581}, "of_which_Kumagai_Oba_correction_eV": 1.821, "nearest_atoms": ["Al -1.32 -1.29 0.29", "Ca 1.32 1.29 -0.29", "O -0.62 0.10 -0.65", "O 0.24 -2.28 0.44", "O -0.71 -0.55 1.98", "O -2.10 -2.46 -1.23", "O -2.47 -2.69 1.30", "O -2.98 -0.11 1.03", "O 0.24 3.07 0.45", "O 2.19 -0.15 1.20", "O 0.61 2.10 -2.29", "O 2.63 -0.22 -1.56", "O 3.09 2.59 -1.38", "O 2.64 2.54 1.40", "O -2.88 0.09 -1.77"], "next_state_found": {"method": "HSE06", "higher_by_eV": {"HSE06": 0.1}, "net_spin_μB": 0, "structure": "One Al lies on a 7-fold site of Hf, with 6 O at 1.86 to 2.17 Å. One Ca lies on a 7-fold site of Hf, with 7 O at 2.18 to 2.53 Å. Those two atoms are 3.99 Å apart."}}, {"method": "HSE06", "charge": -4, "stable_for_fermi_levels_eV": null, "net_spin_μB": 1, "structure": "One Al lies 0.42 Å from a 7-fold site of Hf, with 5 O at 1.84 to 2.04 Å. One Ca lies on a 7-fold site of Hf, with 7 O at 2.21 to 2.39 Å. Those two atoms are 3.63 Å apart. Its largest moments, in μB, are 0.27 on Hf.", "energy_eV": {"HSE06": 29110.273}, "of_which_Kumagai_Oba_correction_eV": 2.73}, {"method": "HSE06", "charge": -5, "stable_for_fermi_levels_eV": null, "net_spin_μB": 0, "structure": "One Al lies 0.45 Å from a 7-fold site of Hf, with 5 O at 1.82 to 2.06 Å. One Ca lies on a 7-fold site of Hf, with 7 O at 2.21 to 2.39 Å. Those two atoms are 3.61 Å apart.", "energy_eV": {"HSE06": 29116.545}, "of_which_Kumagai_Oba_correction_eV": 3.831}], "search": {"charges_tried": [-5, -4, -3, -2, -1, 0, 1, 2], "r2SCAN_relaxations_in_the_small_cell": 514, "r2SCAN_relaxations_in_the_main_cell": 48, "HSE06_relaxations": 46}, "host_crystal": {"lattice": "relaxed in r²SCAN", "primitive_cell_Å": ["5.1140 0.0000 -0.0063", "0.0000 5.1815 0.0000", "-0.8642 0.0000 5.2243"], "atoms_Å": ["Hf 0.8923 0.2168 1.5230", "Hf 3.3574 4.9648 3.6950", "Hf 3.7896 2.8075 1.0828", "Hf 0.4602 2.3740 4.1351", "O -0.1845 3.8465 2.7241", "O 4.4343 1.3350 2.4938", "O 4.0022 1.2557 5.1060", "O 0.2476 3.9258 0.1120", "O 1.6318 0.8613 3.4243", "O 2.6180 4.3202 1.7937", "O 2.1859 3.4521 4.4058", "O 2.0639 1.7294 0.8121"], "static_permittivity_in_r2SCAN_xx_yy_zz": [19.8, 18.3, 15.0], "supercells": {"small": {"atoms": 96, "nearest_image_Å": 10.6}, "main": {"atoms": 144, "nearest_image_Å": 12.4, "matrix": [[-1, 2, -1], [1, 2, 1], [2, -1, -1]], "k_point": [0.23, -0.23, -0.208]}, "large": {"atoms": 288, "nearest_image_Å": 15.9}}}, "notes_on_the_results": {"notes_with_values_in_HSE06_unless_they_name_another_method": ["Al_Hf–Ca_Hf(0) has more of the host's atoms off their sites than at -3, so its further carriers may be held by the rearranged host as much as by the defect.", "Al_Hf–Ca_Hf(-1) has more of the host's atoms off their sites than at -3, so its further carriers may be held by the rearranged host as much as by the defect.", "Al_Hf–Ca_Hf(+1) has a state in which atoms of the host have joined or left their sites to take the further holes, which isn't counted. It would lie under the less positive charges for a Fermi level below 1.02 eV.", "Al_Hf(+1) has a state in which atoms of the host have joined or left their sites to take the further holes, which isn't counted. It would lie under the less positive charges for a Fermi level below 1.15 eV. The state that is given lies 0.98 eV above it.", "Al_Hf(+2) has a state in which atoms of the host have joined or left their sites to take the further holes, which isn't counted. It would lie under the less positive charges for a Fermi level below 0.94 eV.", "Ca_Hf(0) has more of the host's atoms off their sites than at -2, so its further carriers may be held by the rearranged host as much as by the defect.", "Ca_Hf(+1) has a state in which atoms of the host have joined or left their sites to take the further holes, which isn't counted. It would lie under the less positive charges for a Fermi level below 0.74 eV.", "Ca_Hf(+2) has a state in which atoms of the host have joined or left their sites to take the further holes, which isn't counted. It would lie under the less positive charges for a Fermi level below 0.63 eV.", "In HSE06 the host traps a hole by itself, 0.10 eV from the band's edge, so a further one that a defect holds no more than 0.05 eV deeper isn't counted."]}, "run_times": ["search of many r²SCAN relaxations, four at a time, in the small cell, 11 runs (96 atoms): 1,658 to 6,822 s each on 16 vCPUs (AMD EPYC).", "r²SCAN relaxation, in the main cell, 50 runs: 79 to 659 s each on 8 vCPUs (AMD EPYC, Intel Xeon).", "HSE06 band edges, in the primitive cell (12 atoms): 17 s on 32 vCPUs (AMD EPYC).", "r²SCAN band edges, in the primitive cell, 2 runs (12 atoms): 8 to 42 s each on 32 vCPUs (AMD EPYC).", "HSE06 relaxation, in the main cell, 47 runs: 7 to 38 s each on one H100.", "r²SCAN relaxation, in the large cell: 94 s on 32 vCPUs (AMD EPYC).", "r²SCAN relaxation, in the large cell, 4 runs: 7 to 18 s each on one H100.", "PBE0 relaxation, in the main cell, 5 runs: 7 to 31 s each on one H100.", "PBE0 band edges, in the primitive cell (12 atoms): 15 s on 32 vCPUs (AMD EPYC)."]}